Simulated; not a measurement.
{"formula": "YbPdTl", "space_group": "P-62m", "property": "a calculation that gave no result", "of": {"calculation": "the Boltzmann equation for a metal", "settings": {"spin-orbit": false, "functional": "r2SCAN"}}, "method": {"name": "An attempt at harmonic phonons and their coupling to the electrons by linear response in r²SCAN, without spin–orbit coupling, and then at the Boltzmann equation", "program": "dft"}, "notes": ["The remaining notes are on the crystal's structure and ground state.", "r²SCAN binds trivalent Yb too weakly, by about 0.6 eV for each Yb atom beyond its usual error, and divalent YbCl₂ by 0.4, in our tests against measurement. It also puts Yb's filled 4f levels too high, which narrows the gap of a compound of divalent Yb or closes it."], "caution": "The crystal's structure or ground state is in some doubt; see the notes after the results.", "structure": {"cell": {"a": 7.75, "c": 3.866}, "sites": [["Yb", "3f", 0.4004, 0, 0], ["Pd", "1a", 0, 0, 0], ["Pd", "2d", "1/3", "2/3", 0.5], ["Tl", "3g", 0.7325, 0, 0.5]], "relaxed_in": "r²SCAN", "starting_structure": "a measured one from the Crystallography Open Database"}, "ground_state": {"method": "r²SCAN", "program": "dft", "energy_above_hull_meV_per_atom": 0, "magnetic_order": "none"}, "notes_on_the_results": {"notes": ["No value is given. Its electrons' response to the phonons didn't converge. r²SCAN treats the f electrons of Yb as ordinary band electrons, which is wrong where they are nearly localised.", "The remaining notes are on the crystal's structure and ground state.", "Learned potentials relaxed some other structures of this formula and put them higher, and DFT didn't calculate them, so one may still be lower.", "Spin–orbit coupling takes the ground state's density of states at the Fermi level from 0.82 to 1.55 per eV per atom. So large a change may come from a sharp peak, and is then unreliable."]}, "run_times": {"this_calculation": ["r²SCAN single point, 2 runs (9 atoms): 13 s (54 k-points) and 32 s (637 k-points) on 4 vCPUs (Intel Xeon).", "r²SCAN relaxation (9 atoms, 250 k-points, 5 steps): 35 s on 4 vCPUs (Intel Xeon).", "r²SCAN relaxation (9 atoms, 637 k-points, 5 steps): 29 s on 16 vCPUs (Intel Xeon).", "r²SCAN DFPT electron–phonon coupling with its ground state, Boltzmann resistivity and Eliashberg equations, with its SCF unconverged (9 atoms, 324 k-points, 12-point q-mesh): 3.1 h on 60 vCPUs (Intel Xeon).", "Together these used 188 vCPU-hours."]}}